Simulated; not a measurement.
{"formula": "SrAuSi3", "space_group": "I4mm", "property": "relaxed structure and ground state", "method": {"name": "r²SCAN", "program": "VASP 6.6.1", "in_general": "The crystal is relaxed with density functional theory in VASP, a plane-wave PAW code, using r²SCAN, a meta-GGA functional, with spin. DFT starts from a learned potential's guess (PET-MAD or PET-OMat) where that lies near the starting structure, and from the starting structure too where the guess goes far. A few collinear magnetic orders are tried wherever a moment survives, and the relaxation keeps the starting symmetry unless such an order lowers it. All this is at 0 K, for perfectly ordered crystals, without zero-point energy, spin–orbit coupling, a Hubbard U or long-range dispersion forces. VASP gives the energies, forces and stresses, and our own optimiser moves the atoms and the cell, with the stress corrected for the finite cutoff."}, "structure": {"cell": {"a": 4.429, "c": 9.888}, "sites": [["Sr", "2a", 0, 0, 0], ["Au", "2a", 0, 0, 0.3651], ["Si", "2a", 0, 0, 0.6202], ["Si", "4b", 0, 0.5, 0.2431]], "relaxed_in": "r²SCAN", "starting_structure": "a calculated one from the Materials Project", "before_relaxation": {"space_group": "I4mm", "cell": {"a": 4.428, "c": 9.91}, "sites": [["Sr", "2a", 0, 0, 0], ["Au", "2a", 0, 0, 0.3658], ["Si", "2a", 0, 0, 0.6205], ["Si", "4b", 0, 0.5, 0.2432]]}}, "values": {"volume_Å3_per_atom": 19.39, "density_g_per_cm3": 6.32, "formation_energy_eV_per_atom": -0.371, "cohesive_energy_eV_per_atom": 4.21, "band_gap_eV": 0.0, "magnetic_order": "none"}, "notes_on_the_results": {"notes": ["Relaxed SrAuSi₃: space group I4mm, 5 atoms in the primitive cell, 19.39 Å³ per atom, 6.32 g/cm³", "Neighbours: Sr has 12 Si (4 at 3.27, 4 at 3.35 and 4 at 3.37 Å) and 4 Au at 3.40 Å [1 more Si at 3.76 Å]. Au has 5 Si at 2.52 Å and 4 Sr at 3.40 Å. Si1 has 1 Au at 2.52 Å, 4 Si at 2.53 Å and 4 Sr at 3.35 Å [1 more Sr at 3.76 Å]. Si2 has 2 Au at 2.52 Å, 2 Si at 2.53 Å and 4 Sr (2 at 3.27 and 2 at 3.37 Å) [4 more Si at 3.13 Å].", "Formation energy: −0.371 eV per atom, from fcc Sr (space group Fm-3m, ferromagnetic in r²SCAN, unlike the real metal; the moments lower it by about 8 meV per atom), fcc Au (space group Fm-3m) and Si (space group Fd-3m).", "Magnetism: no moments survive from a start with parallel spins.", "Band gap (r²SCAN): none, so it is a metal. The density of states at the Fermi level, averaged over about 0.1 eV, is 0.23 per eV per atom."]}, "run_times": {"this_calculation": ["VASP, r²SCAN single point, 2 runs (5 atoms): 70 s (75 k-points, spin-polarised, light settings) and 90 s (512 k-points) on 4 vCPUs (AMD EPYC).", "The learned potential PET-OMat, finite-difference Hessian to precondition DFT's relaxation, 2 runs (5 atoms): 8 to 14 s each on 4 vCPUs (AMD EPYC).", "VASP, r²SCAN relaxation, 2 runs (5 atoms): 1.9 min (200 k-points, 2 steps) and 2.7 min (512 k-points, 3 steps) on 4 vCPUs (AMD EPYC).", "VASP, r²SCAN single point with band energies (5 atoms, 512 k-points, bands at 114 k-points): 2.5 min on 4 vCPUs (AMD EPYC).", "Together these used 41 vCPU-minutes."]}}